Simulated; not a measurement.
{"formula": "YCuMg30O32", "space_group": "P4/mmm", "property": "orbital make-up of the electronic states", "method": {"name": "r²SCAN, with Löwdin's projections of the states", "program": "our DFT code", "known_error": "In our tests on 61 crystals, our DFT code and VASP agreed within 0.05 eV on a centre and 1 point on a share nine times in ten, but another choice of orbitals often changes a share by 10 to 60% of itself, and typically moves a centre by 0.1 eV, or by 0.3 for an early metal's d and 0.7 for a metal's p."}, "notes": ["Our DFT code projects the states on free atoms' orbitals, made orthogonal by Löwdin's method, and our own script averages over energy, so counts and shares are approximate.", "A shell's centre is the mean energy of the middle 80% of its filled states, over all its element's atoms, and its marks are the means around their 10% and 90% points. Its count includes its share of the bonds, so a formally empty shell has one too.", "What a shell has below the lowest energy that is counted, as in the 2s bands of N, O and F, is left out, so its count can be short.", "Energies are from the valence-band top, and states are counted down to −12 eV. A shell may have gaps between its marks, so its centre is a mean and needn't be a level. Weight in a distant band can pull a mark far out, and the centre too.", "The shares of the highest filled and the lowest empty state are means over any states that are degenerate with them. Those within 0.3 eV can differ, since a flatter band nearby can outweigh that state.", "The d shell of Y is wide enough to take in part of the neighbours' states, so its weight in the filled states can be too high.", "The remaining notes are on the crystal's structure and ground state.", "r²SCAN binds monovalent Cu in oxides too weakly against divalent Cu and the metal, by about 0.1 eV for each Cu atom in our test against measurement. So it makes Cu₂O unstable against CuO and Cu, though the real one is stable.", "r²SCAN puts Cu's and Ag's filled d levels too high, so such a compound's gap is typically 0.8 to 1.5 eV too narrow, and can close."], "caution": "Some of these results are doubtful; see the notes after them.", "structure": {"cell": {"a": 8.486, "c": 8.481}, "sites": [["Y", "1a", 0, 0, 0], ["Cu", "1c", 0.5, 0.5, 0], ["Mg", "1b", 0, 0, 0.5], ["Mg", "1d", 0.5, 0.5, 0.5], ["Mg", "2e", 0, 0.5, 0.5], ["Mg", "2f", 0, 0.5, 0], ["Mg", "4j", 0.2596, 0.2596, 0], ["Mg", "4k", 0.2519, 0.2519, 0.5], ["Mg", "8s", 0.2575, 0, 0.2557], ["Mg", "8t", 0.2536, 0.5, 0.2486], ["O", "2g", 0, 0, 0.2597], ["O", "2h", 0.5, 0.5, 0.2634], ["O", "4i", 0, 0.5, 0.2535], ["O", "4l", 0.2582, 0, 0], ["O", "4m", 0.2505, 0, 0.5], ["O", "4n", 0.2377, 0.5, 0], ["O", "4o", 0.2481, 0.5, 0.5], ["O", "8r", 0.2495, 0.2495, 0.2495]], "relaxed_in": "r²SCAN", "starting_structure": "a calculated one from the Materials Project"}, "values": {"filled_shells": {"Y 4d": {"electrons_per_atom": 1.4, "centre_eV": -6.65, "lower_mark_eV": -7.9, "upper_mark_eV": -5.0}, "Cu 3d": {"electrons_per_atom": 9.9, "centre_eV": -0.62, "lower_mark_eV": -2.6, "upper_mark_eV": 0.0}, "O 2p": {"electrons_per_atom": 5.5, "centre_eV": -5.41, "lower_mark_eV": -7.3, "upper_mark_eV": -4.1}}, "shares_within_0.3_eV_of_the_valence_band_top_percent": {"Cu 3d": 83, "O 2p": 14, "the rest": 3}, "shares_within_0.3_eV_of_the_conduction_band_bottom_percent": {"O 2p": 4, "the rest": 96}, "shares_of_the_highest_filled_state_percent": {"Cu 3d": 83, "O 2p": 15, "the rest": 2}, "shares_of_the_lowest_empty_state_percent": {"O 2p": 1, "the rest": 99}}, "ground_state": {"method": "r²SCAN", "program": "our DFT code", "energy_above_hull_meV_per_atom": 50, "magnetic_order": "none"}, "notes_on_the_results": {"notes": ["The rest of the states lies in shells that aren't named, such as most elements' outer s, or in no orbital, as between the atoms. At the conduction-band bottom it is so large that the named shells are a poor description. Most metals' empty p shells aren't projected on, so their neighbours' counts and shares take in part of that weight."]}, "run_times": {"this_property": ["Our DFT code, r²SCAN single point with density of states (64 atoms, 3×3×3 k-mesh, 7×7×7 k-mesh for the density of states): 60 s on 16 vCPUs (AMD EPYC)."]}}